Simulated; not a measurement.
{"material": "Rh(111) on LiGaO₂(010) (β-NaFeO₂ structure)", "family": "metal films on oxides and halides", "design": {"metal": "Rh(111)", "substrate": "LiGaO2(010)"}, "interface": "Rh(111) on LiGaO₂(010) (β-NaFeO₂ structure)", "metal_structure": "fcc", "model": "A clean film on a clean face, at 0 K. It is strained to a common cell with at least six of its atoms to a layer, and never to a smaller one or a multiple of that, even where the two lattices match, so it usually meets the face at many different sites. The work of adhesion is the work to part them, or twice the metal's surface energy if that is less. The contact angle follows from it by the Young–Dupré equation.", "method": "r²SCAN+rVV10 with PAW at 450 eV, in the DFT code. The learned potential PET-MAD searched for the face's reconstruction and the film's placing, and DFT relaxed the lowest that it found, with the ceramic's lower half held and the film's outer layers rigid. There is no dipole correction. Each material's crystal and surface energy, and an insulator's band edges, were calculated once beforehand, and aren't among this design's timed runs.", "check_against_measurements": {"summary": "The work of adhesion was compared with published wetting, mostly read at second hand (Harding 1970, Ogino 1973, Li 1992, Gladkikh 2015, and others). Nearly all is of liquid drops, whose works were divided by 0.78, the median ratio of the liquids' measured tensions to the calculated surface energies. On 46 pairs, changes were 0.73 J/m² off, against 0.84 for predicting none, but changes of substrate alone were no better than predicting none, and Fe, Co and Ni on silica came out about 1 J/m² too low. So the least change is supported only for a change of metal. A single contact angle, fitted to all pairs, does better, at 0.60. Pairs that reacted in the laboratory were left out, though some are allowed here, such as Ti on MgO. The angle was not scored, and the height and the barrier are unchecked. Three pairs that were found later, on Y₂O₃ and BaTiO₃, were missed by 0.4 to 0.6 J/m², and leave those figures nearly as they are. Only 16 of the listed crystals were compared, so the rest are unchecked, as are films of Sb, Bi and compounds.", "properties": {"work of adhesion": {"bar": "missed, with an error in a change of 0.73 J/m² where at most 0.45 was allowed, and 73% of signs right where 80% were needed", "least_change_taken_as_resolved": "0.8 J/m²"}}, "failed": {"a work of adhesion's change between two substrates": "an error in a change of 0.68 J/m², against a bar of 0.45 and 0.60 for predicting no change"}}, "work_of_adhesion_J_per_m2": 1.59, "work_to_part_J_per_m2": 1.59, "work_to_part_before_sides_relax_J_per_m2": 2.31, "work_to_part_by_PET_MAD_J_per_m2": 1.22, "contact_angle_degrees": 114, "metal_surface_energy_J_per_m2": 2.67, "ceramic_surface_energy_mean_of_both_faces_J_per_m2": 1.57, "first_layer_above_highest_ceramic_atom_angstrom": 1.86, "first_layer_to_nearest_ceramic_atom": {"Rh–O": {"least_angstrom": 2.09, "mean_angstrom": 2.63}, "Rh–Ga": {"least_angstrom": 2.37, "mean_angstrom": 2.98}, "Rh–Li": {"least_angstrom": 2.58, "mean_angstrom": 3.14}}, "in_the_top_angstrom_of_a_cell_of_the_bare_face": "2 O, 1 Li and 1 Ga", "area_angstrom2": 80.4, "film_principal_strains": [0.0357, -0.0393], "angle_as_laid_between_film_shortest_in_plane_bond_and_face_shortest_repeat_degrees": 8.8, "k_mesh": [4, 3, 1], "electron_barrier_with_HSE06_edges_eV": 1.9, "ceramic_HSE06_gap_on_its_mesh_eV": 5.12, "barrier_range_over_the_middle_atoms_eV": 0.25, "barrier_definition": "The bulk's HSE06 conduction edge, lined up on the electrostatic potential at the slab's middle atoms, less the slab's r²SCAN+rVV10 Fermi level. The range is the span of those atoms' line-ups. That span is between single sites of a thin, relaxed slab, and isn't the mean's error. In 173 test designs the innermost atoms alone moved the mean by at most about 0.25 eV.", "bulk_HSE06_and_r2SCAN_edges_seconds_on_16_CPUs": 58, "crystals": ["LiGaO₂ is indexed in Pna21, with a = 5.373 Å, b = 6.331 Å, c = 4.986 Å, as DFT relaxed it. It started from the Crystallography Open Database's entry 1526802, which PET-MAD relaxed first."], "structure_relaxed_by_PET_MAD": {"cell_angstrom": [[4.986, 5.373, 0.0], [-9.973, 5.373, 0.0], [0.0, 0.0, 30.924]], "elements": ["O", "O", "O", "Ga", "Ga", "Ga", "Li", "Li", "Li", "O", "O", "O", "O", "O", "O", "Li", "Li", "Li", "Ga", "Ga", "Ga", "O", "O", "O", "O", "O", "O", "Ga", "Ga", "Ga", "Li", "Li", "Li", "O", "O", "O", "O", "O", "O", "Li", "Li", "Li", "Ga", "Ga", "Ga", "O", "O", "O", "O", "O", "O", "Ga", "Ga", "Ga", "Li", "Li", "Li", "O", "O", "O", "O", "O", "O", "Li", "Li", "Li", "Ga", "Ga", "Ga", "O", "O", "O", "O", "O", "O", "Ga", "Ga", "Ga", "Li", "Li", "Li", "O", "O", "O", "O", "O", "O", "Li", "Li", "Li", "Ga", "Ga", "Ga", "O", "O", "O", "Rh", "Rh", "Rh", "Rh", "Rh", "Rh", "Rh", "Rh", "Rh", "Rh", "Rh", "Rh", "Rh", "Rh", "Rh", "Rh", "Rh", "Rh", "Rh", "Rh", "Rh", "Rh", "Rh", "Rh", "Rh", "Rh", "Rh", "Rh", "Rh", "Rh", "Rh", "Rh", "Rh", "Rh", "Rh", "Rh", "Rh", "Rh", "Rh", "Rh", "Rh", "Rh", "Rh", "Rh", "Rh", "Rh", "Rh", "Rh", "Rh", "Rh", "Rh", "Rh"], "positions_angstrom": [[-4.338, 10.361, 5.5], [0.648, 4.988, 5.5], [-4.338, 4.988, 5.5], [-5.042, 8.826, 5.855], [-0.056, 3.453, 5.855], [-5.042, 3.453, 5.855], [-7.501, 4.929, 5.558], [2.472, 4.929, 5.558], [-2.515, 4.929, 5.558], [-1.803, 8.482, 5.654], [-6.789, 8.482, 5.654], [-1.803, 3.11, 5.654], [-4.309, 7.698, 7.083], [0.677, 2.325, 7.083], [-4.309, 2.325, 7.083], [-4.926, 5.898, 7.061], [0.06, 0.525, 7.061], [0.06, 5.898, 7.061], [-2.461, 7.609, 7.132], [-7.447, 7.609, 7.132], [-2.461, 2.236, 7.132], [-1.905, 5.863, 7.204], [-6.891, 5.863, 7.204], [3.082, 5.863, 7.204], [-1.908, 8.547, 8.642], [-6.894, 8.547, 8.642], [-1.908, 3.174, 8.642], [-7.452, 4.931, 8.702], [2.52, 4.931, 8.702], [-2.466, 4.931, 8.702], [-4.935, 8.505, 8.771], [0.051, 3.132, 8.771], [-4.935, 3.132, 8.771], [-4.318, 10.375, 8.779], [0.669, 5.002, 8.779], [-4.318, 5.002, 8.779], [-1.822, 5.753, 10.229], [-6.808, 5.753, 10.229], [3.165, 5.753, 10.229], [-2.443, 7.621, 10.294], [-7.429, 7.621, 10.294], [-2.443, 2.248, 10.294], [-4.957, 5.82, 10.305], [0.029, 0.447, 10.305], [0.029, 5.82, 10.305], [-4.407, 7.576, 10.372], [0.58, 2.203, 10.372], [0.58, 7.576, 10.372], [-4.416, 10.266, 11.824], [0.576, 4.894, 11.819], [-4.421, 4.893, 11.823], [-4.95, 8.502, 11.887], [0.037, 3.133, 11.884], [-4.953, 3.13, 11.885], [-7.432, 4.936, 11.881], [2.546, 4.934, 11.884], [-2.452, 4.926, 11.863], [-1.82, 8.445, 11.966], [-6.802, 8.436, 11.948], [-1.817, 3.062, 11.953], [-4.322, 7.686, 13.431], [0.68, 2.322, 13.421], [0.668, 7.686, 13.422], [-4.952, 5.805, 13.491], [0.046, 0.443, 13.481], [0.042, 5.809, 13.478], [-2.47, 7.609, 13.469], [-7.444, 7.624, 13.467], [-2.466, 2.242, 13.466], [-1.944, 5.846, 13.509], [-6.922, 5.856, 13.564], [3.071, 5.863, 13.566], [-1.956, 8.539, 15.002], [-6.834, 8.581, 14.937], [-1.879, 3.182, 14.959], [-7.472, 4.924, 15.059], [2.527, 4.935, 15.069], [-2.483, 4.918, 15.014], [-4.921, 8.49, 15.18], [0.088, 3.17, 15.127], [-4.95, 3.06, 15.171], [-9.315, 5.005, 15.21], [0.686, 4.998, 15.173], [-4.336, 4.93, 15.184], [-1.835, 5.857, 16.445], [-6.81, 5.807, 16.547], [3.209, 5.815, 16.566], [-2.584, 7.58, 16.54], [-7.268, 7.627, 16.466], [-2.434, 2.252, 16.498], [-4.966, 5.61, 16.772], [0.118, 0.572, 16.702], [0.008, 5.78, 16.714], [-4.47, 7.455, 16.946], [0.809, 2.305, 16.707], [0.726, 7.492, 16.766], [3.84, 7.781, 18.965], [7.696, 10.678, 18.654], [6.417, 8.142, 18.66], [2.351, 9.876, 18.873], [1.144, 7.42, 18.801], [5.032, 10.238, 18.964], [-0.366, 9.462, 18.878], [3.497, 12.329, 18.98], [-1.973, 11.469, 18.86], [-3.036, 9.031, 18.966], [0.828, 11.986, 18.904], [-4.601, 11.035, 19.035], [-0.78, 13.956, 18.804], [5.094, 8.707, 21.123], [3.922, 6.234, 21.107], [7.74, 9.141, 20.849], [3.558, 10.772, 21.102], [2.373, 8.314, 21.024], [6.27, 11.223, 21.036], [0.872, 10.411, 21.029], [-0.277, 7.897, 21.088], [-0.697, 12.448, 21.067], [-1.817, 9.964, 21.073], [2.033, 12.865, 21.109], [-3.317, 12.06, 21.063], [-4.537, 9.517, 21.123], [6.329, 9.665, 23.237], [5.178, 7.186, 23.237], [4.028, 4.706, 23.237], [4.795, 11.732, 23.237], [3.644, 9.252, 23.237], [2.494, 6.772, 23.237], [2.11, 11.319, 23.237], [0.959, 8.839, 23.237], [0.576, 13.385, 23.237], [-0.575, 10.905, 23.237], [-1.726, 8.426, 23.237], [-2.109, 12.972, 23.237], [-3.26, 10.492, 23.237], [3.772, 7.737, 25.424], [7.608, 10.63, 25.424], [6.457, 8.15, 25.424], [2.238, 9.803, 25.424], [1.087, 7.323, 25.424], [4.923, 10.216, 25.424], [-0.447, 9.39, 25.424], [3.388, 12.283, 25.424], [-1.981, 11.456, 25.424], [-3.132, 8.977, 25.424], [0.704, 11.87, 25.424], [-4.666, 11.043, 25.424], [-0.831, 13.936, 25.424]]}, "structure_relaxed_by_DFT": {"cell_angstrom": [[4.986, 5.373, 0.0], [-9.973, 5.373, 0.0], [0.0, 0.0, 30.924]], "elements": ["O", "O", "O", "Ga", "Ga", "Ga", "Li", "Li", "Li", "O", "O", "O", "O", "O", "O", "Li", "Li", "Li", "Ga", "Ga", "Ga", "O", "O", "O", "O", "O", "O", "Ga", "Ga", "Ga", "Li", "Li", "Li", "O", "O", "O", "O", "O", "O", "Li", "Li", "Li", "Ga", "Ga", "Ga", "O", "O", "O", "O", "O", "O", "Ga", "Ga", "Ga", "Li", "Li", "Li", "O", "O", "O", "O", "O", "O", "Li", "Li", "Li", "Ga", "Ga", "Ga", "O", "O", "O", "O", "O", "O", "Ga", "Ga", "Ga", "Li", "Li", "Li", "O", "O", "O", "O", "O", "O", "Li", "Li", "Li", "Ga", "Ga", "Ga", "O", "O", "O", "Rh", "Rh", "Rh", "Rh", "Rh", "Rh", "Rh", "Rh", "Rh", "Rh", "Rh", "Rh", "Rh", "Rh", "Rh", "Rh", "Rh", "Rh", "Rh", "Rh", "Rh", "Rh", "Rh", "Rh", "Rh", "Rh", "Rh", "Rh", "Rh", "Rh", "Rh", "Rh", "Rh", "Rh", "Rh", "Rh", "Rh", "Rh", "Rh", "Rh", "Rh", "Rh", "Rh", "Rh", "Rh", "Rh", "Rh", "Rh", "Rh", "Rh", "Rh", "Rh"], "positions_angstrom": [[-4.338, 10.361, 5.5], [0.648, 4.988, 5.5], [-4.338, 4.988, 5.5], [-5.042, 8.826, 5.855], [-0.056, 3.453, 5.855], [-5.042, 3.453, 5.855], [-7.501, 4.929, 5.558], [2.472, 4.929, 5.558], [-2.515, 4.929, 5.558], [-1.803, 8.482, 5.654], [-6.789, 8.482, 5.654], [-1.803, 3.11, 5.654], [-4.309, 7.698, 7.083], [0.677, 2.325, 7.083], [-4.309, 2.325, 7.083], [-4.926, 5.898, 7.061], [0.06, 0.525, 7.061], [0.06, 5.898, 7.061], [-2.461, 7.609, 7.132], [-7.447, 7.609, 7.132], [-2.461, 2.236, 7.132], [-1.905, 5.863, 7.204], [-6.891, 5.863, 7.204], [3.082, 5.863, 7.204], [-1.908, 8.547, 8.642], [-6.894, 8.547, 8.642], [-1.908, 3.174, 8.642], [-7.452, 4.931, 8.702], [2.52, 4.931, 8.702], [-2.466, 4.931, 8.702], [-4.935, 8.505, 8.771], [0.051, 3.132, 8.771], [-4.935, 3.132, 8.771], [-4.318, 10.375, 8.779], [0.669, 5.002, 8.779], [-4.318, 5.002, 8.779], [-1.822, 5.753, 10.229], [-6.808, 5.753, 10.229], [3.165, 5.753, 10.229], [-2.443, 7.621, 10.294], [-7.429, 7.621, 10.294], [-2.443, 2.248, 10.294], [-4.957, 5.82, 10.305], [0.029, 0.447, 10.305], [0.029, 5.82, 10.305], [-4.407, 7.576, 10.372], [0.58, 2.203, 10.372], [0.58, 7.576, 10.372], [-4.412, 10.267, 11.816], [0.576, 4.896, 11.813], [-4.42, 4.897, 11.818], [-4.96, 8.509, 11.882], [0.02, 3.14, 11.876], [-4.965, 3.139, 11.878], [-7.436, 4.945, 11.881], [2.54, 4.945, 11.883], [-2.457, 4.941, 11.868], [-1.831, 8.453, 11.95], [-6.811, 8.444, 11.927], [-1.831, 3.077, 11.935], [-4.332, 7.701, 13.424], [0.663, 2.322, 13.402], [0.652, 7.704, 13.414], [-4.961, 5.821, 13.489], [0.029, 0.452, 13.471], [0.023, 5.825, 13.468], [-2.479, 7.628, 13.463], [-7.461, 7.63, 13.444], [-2.483, 2.265, 13.456], [-1.954, 5.868, 13.501], [-6.923, 5.87, 13.541], [3.06, 5.888, 13.536], [-1.968, 8.571, 14.984], [-6.862, 8.602, 14.898], [-1.898, 3.218, 14.936], [-7.496, 4.953, 15.04], [2.498, 4.954, 15.032], [-2.497, 4.954, 15.02], [-4.961, 8.521, 15.144], [0.061, 3.187, 15.094], [-4.964, 3.096, 15.159], [-9.335, 5.019, 15.16], [0.659, 5.011, 15.114], [-4.349, 4.988, 15.168], [-1.844, 5.921, 16.429], [-6.838, 5.877, 16.499], [3.184, 5.818, 16.517], [-2.629, 7.632, 16.499], [-7.352, 7.677, 16.416], [-2.433, 2.264, 16.46], [-5.004, 5.643, 16.762], [0.088, 0.586, 16.659], [0.014, 5.798, 16.671], [-4.541, 7.537, 16.97], [0.745, 2.338, 16.683], [0.727, 7.516, 16.709], [3.879, 7.766, 18.896], [7.741, 10.656, 18.666], [6.463, 8.125, 18.683], [2.364, 9.83, 18.832], [1.156, 7.373, 18.753], [5.059, 10.232, 18.912], [-0.32, 9.436, 18.83], [3.494, 12.289, 18.894], [-1.959, 11.414, 18.779], [-3.0, 8.997, 18.911], [0.856, 11.93, 18.871], [-4.558, 11.007, 18.977], [-0.733, 13.913, 18.725], [5.122, 8.69, 21.046], [3.961, 6.212, 21.038], [7.792, 9.105, 20.829], [3.597, 10.754, 21.038], [2.423, 8.282, 20.979], [6.302, 11.198, 20.979], [0.902, 10.38, 20.985], [-0.251, 7.867, 21.022], [-0.664, 12.417, 21.011], [-1.784, 9.942, 21.011], [2.063, 12.837, 21.054], [-3.302, 12.028, 21.009], [-4.508, 9.492, 21.056], [6.353, 9.636, 23.167], [5.202, 7.156, 23.167], [4.052, 4.676, 23.167], [4.819, 11.702, 23.167], [3.668, 9.222, 23.167], [2.517, 6.742, 23.167], [2.134, 11.289, 23.167], [0.983, 8.809, 23.167], [0.6, 13.355, 23.167], [-0.551, 10.876, 23.167], [-1.702, 8.396, 23.167], [-2.085, 12.942, 23.167], [-3.236, 10.462, 23.167], [3.796, 7.707, 25.354], [7.632, 10.6, 25.354], [6.481, 8.12, 25.354], [2.262, 9.773, 25.354], [1.111, 7.294, 25.354], [4.947, 10.187, 25.354], [-0.423, 9.36, 25.354], [3.412, 12.253, 25.354], [-1.958, 11.427, 25.354], [-3.108, 8.947, 25.354], [0.727, 11.84, 25.354], [-4.642, 11.013, 25.354], [-0.807, 13.906, 25.354]]}, "notes_on_the_results": {"warnings": ["The ceramic's highest atom, from which the height is taken, is one O that stands 0.28 Å higher than the top of the bare face. It needn't have risen alone."]}, "run_times": ["search of a film's placings with PET-MAD (148 atoms): 151 s on 16 vCPUs (AMD EPYC).", "r²SCAN+rVV10 relaxation of a slab, 5 runs (52 to 148 atoms): 28 to 639 s each on 16 vCPUs (AMD EPYC, Intel Xeon).", "r²SCAN+rVV10 levels of a slab (148 atoms): 144 s on 16 vCPUs (AMD EPYC)."]}